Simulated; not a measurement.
{"formula": "Na2IrH5", "space_group": "Pnma", "property": "electric field gradients and quadrupole couplings", "method": {"name": "r²SCAN", "program": "dft", "known_error": "These runs use's own PAW data, which differ from the ground state's."}, "notes": ["The gradients are for atoms at rest. Vzz is the tensor's principal value of largest size. A coupling is the size of eQVzz/h, for the isotope's tabulated quadrupole moment Q (Stone, IAEA, INDC(NDS)-0833, 2021). A site's number counts its element's sites in the structure's order.", "Spin–orbit coupling is left out, which can move the gradients at and beside Ir. In our tests it moved some heavy elements' by next to nothing, and Bi's in Bi₂Se₃ by over half.", "Our tests had no ²H.", "The remaining notes are on the crystal's structure and ground state.", "The gap in r²SCAN is typically 20 to 30% too narrow, by our tests.", "With spin–orbit coupling a gap in r²SCAN is usually too narrow, so it needn't be nearer the real one than the gap without."], "structure": {"cell": {"a": 6.53, "b": 4.958, "c": 10.05}, "sites": [["Na", "4c", 0.0187, 0.25, 0.2105], ["Na", "4c", 0.3338, 0.25, 0.9182], ["Ir", "4c", 0.3329, 0.25, 0.5599], ["H", "4a", 0, 0, 0], ["H", "4c", 0.2006, 0.25, 0.4141], ["H", "4c", 0.4601, 0.25, 0.7009], ["H", "8d", 0.1806, 0.0245, 0.6193]], "relaxed_in": "r²SCAN", "starting_structure": "a calculated one from the Alexandria database"}, "values": {"sites": {"Na1": {"Vzz_1e21_V_per_m2": 0.97, "asymmetry": 0.08, "isotope": "23Na", "quadrupole_coupling_size_MHz": 2.43, "highest_NQR_line_MHz": 1.22}, "Na2": {"Vzz_1e21_V_per_m2": 0.65, "asymmetry": 0.08, "isotope": "23Na", "quadrupole_coupling_size_MHz": 1.63, "highest_NQR_line_MHz": 0.817}, "Ir": {"Vzz_1e21_V_per_m2": -29.4, "asymmetry": 0.06, "Vzz_axis": "towards a neighbouring H", "isotope": "191Ir", "quadrupole_coupling_size_MHz": 581, "highest_NQR_line_MHz": 290}, "H1": {"Vzz_1e21_V_per_m2": 1.86, "asymmetry": 0.04, "isotope": "2H", "quadrupole_coupling_size_MHz": 0.128, "highest_NQR_line_MHz": 0.098}, "H2": {"Vzz_1e21_V_per_m2": 1.16, "asymmetry": 0.04, "isotope": "2H", "quadrupole_coupling_size_MHz": 0.08, "highest_NQR_line_MHz": 0.061}, "H3": {"Vzz_1e21_V_per_m2": 1.3, "asymmetry": 0.04, "isotope": "2H", "quadrupole_coupling_size_MHz": 0.09, "highest_NQR_line_MHz": 0.068}, "H4": {"Vzz_1e21_V_per_m2": 1.51, "asymmetry": 0.03, "isotope": "2H", "quadrupole_coupling_size_MHz": 0.105, "highest_NQR_line_MHz": 0.079}}}, "ground_state": {"method": "r²SCAN", "program": "dft", "energy_above_hull_meV_per_atom": 15, "magnetic_order": "none"}, "notes_on_the_results": {"notes": ["Among the atoms of Ir, Vzz lies along 2 different directions.", "By Löwdin's projections in the DFT code, Ir's d orbitals hold 8.17 electrons, and dxy + dx²−y² − (dxz + dyz)/2 − dz² is −0.04, with z along the axis of Vzz. These counts move charge from anions to cations, so they compare only between sites with like neighbours, and to about 0.03 electron. A positive imbalance makes Vzz more positive, but uneven p orbitals, which aren't counted, often outweigh it.", "The gradient at Ir is less sure than the known error says."]}, "run_times": {"this_property": ["r²SCAN single point with electric field gradients (32 atoms, 120 k-points): 43 s on 4 vCPUs (Intel Xeon).", "r²SCAN single point (32 atoms, 120 k-points): 9 s on 16 vCPUs (Intel Xeon).", "Together these used 5.3 vCPU-minutes."]}}